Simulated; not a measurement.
{"formula": "CeAgBr4", "space_group": "P2/m", "property": "relaxed structure and formation energy", "method": {"name": "r²SCAN+rVV10", "program": "dft", "known_error": "On layered crystals in our tests, it missed measured formation enthalpies by 0.08 eV per atom and volumes by 1.9% on average. Its competing phases and elements may have used any of our builds. Put on one zero, their energies agreed within 0.13 meV per atom in nine of ten, but about one magnetic run in fifty ended in another state."}, "notes": ["The hull is built from a list of measured and predicted phases of these elements, in the same method. Most of those were relaxed by a learned potential and then loosely by DFT, which in a few left the potential's cell as it was.", "In our tests the cohesive energies of 22 transition metals missed by 0.4 eV per atom on average, and a compound carries its elements' errors in proportion.", "A label such as Br1 counts that element's sites, in the structure's order.", "The formation energy is relative to fcc Ag, fcc Ce and solid Br₂.", "Our list of phases has no other structure of this formula, so none was compared.", "r²SCAN leaves the 4f electron of trivalent Ce at the Fermi level, which can make an insulator a metal. A partly filled 4f shell has several states in r²SCAN, and a calculation can end in one that is up to 0.1 eV per atom above the lowest.", "r²SCAN+rVV10 can choose the wrong magnetic order, or give one to a crystal that really has none.", "The moment on Ce is the spin alone, without the orbital moment, which opposes the spin and is usually larger."], "caution": "Some of these results are doubtful; see the notes after them.", "structure": {"cell": {"a": 6.401, "b": 4.321, "c": 6.857, "beta": 94.57}, "sites": [["Ag", "1a", 0, 0, 0], ["Ce", "1f", 0, 0.5, 0.5], ["Br", "2m", 0.2684, 0, 0.6702], ["Br", "2n", 0.2483, 0.5, 0.1688]], "relaxed_in": "r²SCAN+rVV10", "before_relaxation": {"source": "a calculated one from the Alexandria database", "space_group": "P2/m", "cell": {"a": 6.929, "b": 4.337, "c": 7.176, "beta": 94.52}, "sites": [["Ag", "1a", 0, 0, 0], ["Ce", "1f", 0, 0.5, 0.5], ["Br", "2m", 0.25, 0, 0.662], ["Br", "2n", 0.2213, 0.5, 0.1747]]}}, "values": {"formation_energy_eV_per_atom": -1.532, "energy_above_hull_meV_per_atom": 70, "cohesive_energy_eV_per_atom": 3.77, "band_gap_eV": 1.03, "gap_is_direct": true, "least_direct_gap_eV": 1.03, "density_g_per_cm3": 4.99, "volume_Å3_per_atom": 31.51, "magnetic_order": "ferromagnetic", "kind_of_order_is_decided_in_this_method": false, "net_moment_μB_per_formula_unit": 1.0, "dimensions_of_bonding": 2, "is_polar": false, "nearest_neighbours_Å": {"Ag–Br": 2.87, "Ce–Br": 2.87}, "neighbours": {"Ag": "6 Br (4 at 2.87 and 2 at 2.95 Å) [AgBr₆ octahedron, angles 82 to 98°]", "Ce": "6 Br (2 at 2.87 and 4 at 2.94 Å) [CeBr₆ octahedron, angles 86 to 94°]", "Br1": "2 Ce at 2.94 Å and 1 Ag at 2.95 Å", "Br2": "2 Ag at 2.87 Å and 1 Ce at 2.87 Å"}, "lowest_mixture_of_other_formulas": [{"formula": "CeBr3", "space_group": "P6_3/m", "share_of_atoms": 0.667, "formation_energy_eV_per_atom": -2.185, "structure_is_from": "the Materials Project"}, {"formula": "AgBr", "space_group": "Fm-3m", "share_of_atoms": 0.333, "formation_energy_eV_per_atom": -0.436, "structure_is_from": "the Materials Project"}], "energy_above_that_mixture_meV_per_atom": 70}, "notes_on_the_results": {"notes": ["A learned potential took the first steps in at least one of the crystal's relaxations, and DFT finished the one that gave this structure. No distortion of lower symmetry was looked for, except any that an order of spins or orbitals brings, so the crystal may be unstable against one.", "The lowest orders that were compared lie within 1 meV per magnetic atom of each other, so in this method the crystal would order only below about 10 K, if at all, unless other pairs of spins couple more strongly.", "Through its 6 Br, Ag shares edges with 2 Ag and 4 Ce. Through its 6 Br, Ce shares edges with 4 Ag and 2 Ce.", "The strongest bonds, judged by their lengths, form layers, and the shortest contact between those is Br–Br at 3.86 Å.", "The magnetic order is undecided, since the lowest states are too close to rank with confidence.", "The band gap is direct, at the zone-boundary point k = (0, 0.5, 0.5). Both edges of the gap belong to the majority spin. The valence bands are as high at the zone-boundary point k = (0, 0.5, 0), to within 0.01 eV. The conduction bands are as low at the zone-boundary point k = (0.5, 0.5, −0.5), to within 0.01 eV. Here k is in the reciprocal axes of the conventional cell.", "Beside the open 4f shell of trivalent Ce, the gap in r²SCAN+rVV10 usually opens at the 4f levels, and one of this size was typically a third of HSE06's in our tests.", "The search for the ground state has two passes, and its times and messages cover both. That descent is used where it ends clearly lower. The competing phases had no such descent, so a magnetic one may have a lower state too, which would raise the crystal against it.", "The filling of the orbitals can lower the symmetry, and so split sites and k-points that would be equivalent. The space group, polarity and names of k-points here are those of the structure with any slight distortion averaged out."]}, "run_times": {"relaxation_and_ground_state": ["The learned potential PET-MAD, first guess at the structure, which DFT may not use (6 atoms): 9 s on 4 vCPUs (AMD EPYC).", "r²SCAN+rVV10 single point, 28 runs (spin-polarised): from 20 s (6 atoms, 36 k-points, light settings) to 3.0 min (12 atoms, 32 k-points, light settings) on 4 vCPUs (Intel Xeon), summing to 23 min.", "r²SCAN+rVV10 single point, 4 runs (spin-polarised): from 19 s (12 atoms, 50 k-points, light settings) to 36 s (6 atoms, 192 k-points) on 16 vCPUs (Intel Xeon), summing to 1.8 min.", "r²SCAN+rVV10 relaxation, 6 runs (spin-polarised): from 48 s (12 atoms, 24 k-points, 2 steps) to 3.7 min (12 atoms, 120 k-points, 8 steps) on 16 vCPUs (Intel Xeon), summing to 12 min.", "r²SCAN+rVV10 relaxation, 3 runs (6 atoms, spin-polarised, 10 steps): from 8.1 min (48 k-points) to 9.5 min (210 k-points) on 4 vCPUs (Intel Xeon), summing to 27 min.", "r²SCAN+rVV10 single point (6 atoms, 72 k-points, light settings): 11 s on 4 vCPUs (Intel Xeon).", "r²SCAN+rVV10 search for the lowest filling of the orbitals, 19 runs (spin-polarised): from 27 s (6 atoms, 32 k-points, light settings) to 2.2 min (12 atoms, 50 k-points, light settings) on 4 vCPUs (Intel Xeon), summing to 21 min.", "r²SCAN+rVV10 relaxation, 3 runs (6 atoms, spin-polarised): from 46 s (48 k-points, 7 steps) to 87 s (210 k-points, 2 steps) on 4 vCPUs (Intel Xeon), summing to 3.6 min.", "r²SCAN+rVV10 relaxation (12 atoms, 120 k-points, spin-polarised, 2 steps): 37 s on 16 vCPUs (Intel Xeon).", "r²SCAN+rVV10 single point (6 atoms, 32 k-points, light settings): 8 s on 4 vCPUs (Intel Xeon).", "r²SCAN+rVV10 single point with band energies, 2 runs (6 atoms, 240 k-points, spin-polarised): 1.8 min (bands at 50 k-points) and 2.1 min (bands at 120 k-points) on 4 vCPUs (Intel Xeon).", "r²SCAN+rVV10 search for the lowest filling of the orbitals with band energies, 2 runs (6 atoms, 240 k-points, spin-polarised): 91 s (bands at 50 k-points) and 2.1 min (bands at 120 k-points) on 4 vCPUs (Intel Xeon).", "Together these used 9.4 vCPU-hours."]}}